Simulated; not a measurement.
{"film": "amorphous In–Ga–Zn oxide (In:Ga:Zn = 3:1:2)", "defect": "one F in place of an O", "series": "F atoms in place of O in amorphous In–Ga–Zn oxide (In:Ga:Zn = 3:1:2), from site to site", "method": "Plane-wave PAW DFT in our DFT code, at the one k-point (¼, ¼, ¼) and at the film's own fixed lattice. r²SCAN found the structures, with the middle of a smooth cutoff at 330 eV in the searches and then at 540 eV. HSE06, DD-PBE0 and HISS are single points at those structures, at 510 eV. DD-PBE0 has 1/ε∞ = 0.26 of exact exchange, by the film's calculated ε∞, and HISS is a double range-separated hybrid. An even number of electrons was relaxed without spin, and then tested for a lower magnetic state in r²SCAN, but not in the hybrids. \"HSE06, relaxed\" is no single point, but has each structure converged again in HSE06. At each charge DFT relaxed starting structures about the site. Where a first round of those gave a form of the wanted sort, with an even number of electrons, a learned potential proposed more. The lowest form of that sort was taken, which needn't be the lowest in the cell. Where hops were searched, it then settled, step by step, into any lower minimum that it reaches with its charge kept, either over less than 0.2 eV or, if that minimum is no hop away, by a way no higher than its lowest hop. The film wasn't annealed about it. At +1 it's the ion F⁻ at the chosen O's site, or within 2.5 Å of it. At −1, r²SCAN searched for a form that traps two further electrons on metals, of which one lies within 4.2 Å of that site or of the ion. Where there is none, or the level (+1/−1) lies over the conduction edge, it's a shallow donor as far as this search shows, and any such trap is at most metastable. Its starts had the ion at or beside its site, so that form and level are for an ion that has had no time to diffuse away. Parting into a neutral vacancy and a distant ion is often lower, and is estimated apart, where both were calculated. That adds the vacancy's formation energy to that of the added ion that is its cell's lowest in r²SCAN, with no interaction or barrier. Charge 0 wasn't searched, since all three traps of one electron that we tested gave it to the band in a larger cell. A formation energy has the Fermi level at the same method's conduction edge, counts F from ½F₂ and O from ½O₂ at rest, and has Kumagai and Oba's correction for a charge's images. A level (q/q′) is the Fermi level at which those charges' lowest forms tie. Unless they say otherwise, levels are counted from the same method's conduction edge in the perfect cell, with its atoms at rest, so a positive one is in the band. The valence edge is that cell's highest filled level, and a level under it means that the holes would rather be in the band. Two charges' forms may lie at different places, and what is calculated from both then includes the energy of that move. The edges are from a 2×2×2 mesh through Γ. Electrons that spread over more than a quarter of the atoms are the band's, and give no value. Atoms' charges and spins, lengths and harmonic wavenumbers are r²SCAN's, the last with all but the defect's own atoms held. A free energy adds the ideal gases, those atoms' modes and an O₂'s spin states, less the chosen O's three modes for each O of the film that those atoms include or replace, and no other change in the film's vibrations or edges. To see whether the glass itself had relaxed, each of r²SCAN's forms was undone and relaxed, which can miss a gain. A form one hop away wasn't, and may include one. It's the end of a hop that was recorded, and others may end lower. In, Ga and Zn count as bonded to O, F or N within 2.65, 2.35 and 2.5 Å, and to Cl within 0.35 more. Two anions are bonded within 2.1 Å, or 2.3 with Cl. A metal's count of O leaves out an added O₂. Its bond to O is broken or made if it passes that length by 0.15 Å on both sides. Coordinates are in Å from the middle of the defect's anions, or from the O that has most of a lone hole, as are a form's distances to the chosen site and to other forms. The film's change leaves out any atom that is added or taken out, with its bonds.", "film's_making": "The film is modelled by 7 cubic, periodic and stoichiometric cells of 168 atoms, with no surface and no hydrogen of their own. A learned potential cooled each from a melt, at 10 K/ps from 1,900 to 700 K, at no pressure. 1 more of this film's cells was dropped for beginning to crystallise. r²SCAN relaxed the cells to zero pressure, though a cube keeps a shear stress of about 1 GPa, and aged them: it put a vacancy (neutral, and +2) or a proton at each O, or a hydride beside each metal atom, relaxed, undid that and relaxed again, and kept any form that was over 0.04 eV lower with no O–O or metal–metal bond. A wider search can still find lower ones. A sputtered or ALD film isn't made so, and its structure may differ.", "known_errors": "At 30 sites of ten such defects in three compositions, r²SCAN's search was repeated with up to twice the starts and other random shakes. Of their 55 forms, 51 kept their energy within 0.05 eV. The other four differed by 0.3 to 0.5 eV (20 to 35% of r²SCAN's mean gap), two each way, so a search can miss a lower form. The two that fell were among the five traps beside F or Cl, so the level (+1/−1) may well be too high, there by 0.15 eV. In cells four times as large, relaxed again in r²SCAN at the lower cutoff and with no new search, 55 formation energies moved by 0.13 eV, and 39 levels by 0.12 (root mean squares; both about 9% of that gap). Those of charged added O, of two holes and of two trapped electrons moved by up to 0.5. At the same structures, 16 r²SCAN levels differed in VASP by 0.04 eV, and 47 formation energies by 0.08 (root mean squares; 3 and 6% of that gap). From each method's conduction edge, 27 two-electron levels of added O, and of N, F or Cl in an O's place, lay on average 0.60 eV higher in r²SCAN than in the RPA with G₀W₀'s edge, and 0.42 higher in HSE06 (20 and 14% of G₀W₀'s gap). DD-PBE0's and HISS's differed from the RPA's by 2 and 4% of it (root mean squares).", "lab_check": "No energy or level of this defect in an amorphous film was compared with a measurement, so those and their trends with composition are unchecked. In crystals, the enthalpies of making ZnF₂ and GaF₃ from their metals' oxides and F₂, with O₂ given off, were compared with measured ones, at 298 K and with r²SCAN's harmonic modes. HSE06's were 2.5% off (0.05 eV for each F; a root mean square), within our bar of 0.2 eV, r²SCAN's and DD-PBE0's 3%, and HISS's 6%. In crystalline In₂O₃ and ZnO, r²SCAN's search found no form that traps further electrons. That agrees with measured films of In₂O₃ and (Mg,Zn)O, in which F is a shallow donor, though most of their F gives no carrier. HSE06's gap of amorphous InGaZnO₄ is 21% under measured ones, and DD-PBE0's and HISS's are 8 to 9% over.", "cell": {"atoms": "In36 Ga12 Zn24 O96", "side_Å": 12.97, "film's_density_g/cm³": 6.19}, "site": "cell 1, site 120 (In2Zn2), an O that was chosen at random, apart from its cell's others", "that_O_in_the_perfect_film": {"its_metals_(and_how_many_O_each_has)": "Zn at 1.96 Å (4 O), Zn at 2.05 Å (4 O), In at 2.11 Å (5 O), In at 2.31 Å (6 O)", "Bader_charge_e": -1.3, "electron's_potential_energy_over_the_mean_at_O_eV": 0.18, "atoms_within_3.5_Å_of_it_xyz": "O 0.00 0.00 0.00; Zn -0.41 -1.54 1.15; Zn -1.87 0.07 -0.83; In 1.55 0.64 -1.29; In -0.51 2.03 0.99; O -2.43 1.17 0.64; O 1.20 2.55 -0.18; O 0.67 -0.75 -2.69; O -1.82 -1.73 -1.44; O 0.18 1.11 2.70; In -0.05 -2.73 -1.55; O 0.84 -1.43 2.70; O 2.87 0.66 1.39; Ga 1.78 0.18 2.79; O -2.05 -1.41 2.25; O -1.90 1.45 -2.39; O -0.24 -3.44 0.50"}, "cell's_gap_eV": {"r²SCAN": 0.98, "HSE06": 2.08, "DD-PBE0": 2.86, "HISS": 2.97, "HSE06, relaxed": 2.13}, "calculated_static_permittivity_in_the_correction": 13.9, "charges": [{"charge": "+1", "starting_structures": "26", "it_is": "a fluoride ion", "its_anions": [{"atom": "F", "its_metals_(and_how_many_O_each_has)": "Zn at 2.07 Å (4 O), In at 2.17 Å (4 O), In at 2.46 Å (5 O)", "Bader_charge_e": -0.8}], "from_the_chosen_site_Å": 0.28, "film's_change": {"furthest_move": "Zn by 1.08 Å", "move_over_0.5_Å": "1 Zn and 1 O", "bonds_broken": "1 Zn–O", "bonds_made": "3 Zn–O"}, "atoms_within_3.5_Å_xyz": "F 0.00 0.00 0.00; Zn -0.89 -1.58 1.00; In 1.38 0.80 -1.47; In -0.77 2.16 0.87; O -1.93 -1.64 -1.04; O 0.92 2.59 -0.34; O -0.09 1.20 2.55; O 0.42 -0.63 -2.73; O 0.53 -1.34 2.49; O -2.60 1.22 0.54; O 2.60 0.77 1.22; Ga 1.51 0.27 2.60; In -0.22 -2.64 -1.63; Zn -3.09 -0.14 -0.74; O 3.17 -0.20 -1.24; O -0.40 -3.43 0.39; O -2.38 -1.29 2.21", "its_own_atoms'_wavenumbers_cm⁻¹": [376, 242, 173], "formation_energy_eV": {"r²SCAN": -1.64, "HSE06": -1.44, "DD-PBE0": -1.1, "HISS": -1.07, "HSE06, relaxed": -1.4}, "of_which_the_images'_correction_in_r²SCAN_eV": 0.11, "to_add_for_a_free_energy_eV": {"against": "1 bar of F₂ and 0.2 bar of O₂", "100 °C": -0.07}}, {"charge": "−1", "starting_structures": "49, of which 38 shared their charge with a band, or had no bond to hold it", "it_is": "a fluoride ion, with two electrons trapped near it", "its_anions": [{"atom": "F", "its_metals_(and_how_many_O_each_has)": "Zn at 2.03 Å (3 O), In at 2.21 Å (4 O), In at 2.50 Å (5 O)", "Bader_charge_e": -0.81}], "trapped_electrons": {"of_the_highest_filled_level": "In with 4 O has 21% (and gains 0.68 e), Zn with 3 O has 13% (and gains 0.31 e)", "closest_of_those_metals": "In–Zn at 2.72 Å, against 3.24 in the perfect film"}, "from_the_chosen_site_Å": 0.27, "film's_change": {"furthest_move": "O by 1.93 Å", "move_over_0.5_Å": "3 O and 1 Zn", "bonds_broken": "1 In–O and 3 Zn–O", "bonds_made": "1 In–O, 1 Ga–O and 5 Zn–O"}, "atoms_within_3.5_Å_xyz": "F 0.00 0.00 0.00; Zn -0.64 -1.56 1.13; In 1.42 0.86 -1.47; In -0.74 2.21 0.92; O 0.95 2.62 -0.30; O 0.46 -0.49 -2.74; O -2.52 1.20 0.47; O 0.00 1.28 2.58; O 0.67 -1.28 2.59; In -0.42 -2.59 -1.61; O 2.69 0.84 1.27; Ga 1.59 0.35 2.66; Zn -3.07 -0.07 -0.88; O -2.24 -1.24 2.19; O 3.22 -0.12 -1.19; O -0.35 -3.40 0.52", "its_own_atoms'_wavenumbers_cm⁻¹": [359, 211, 172], "trapped_electrons'_Kohn–Sham_level_from_the_conduction_edge_eV": {"r²SCAN": -0.14, "HSE06": -0.65, "DD-PBE0": -1.36, "HISS": -1.07, "HSE06, relaxed": -0.77}, "formation_energy_eV": {"r²SCAN": 0.59, "HSE06": 0.43, "DD-PBE0": 0.11, "HISS": 0.31, "HSE06, relaxed": 0.4}, "of_which_the_images'_correction_in_r²SCAN_eV": 0.06, "to_add_for_a_free_energy_eV": {"against": "1 bar of F₂ and 0.2 bar of O₂", "100 °C": -0.08}}], "between_the_charges'_forms_in_r²SCAN_Å": {"+1 and −1": 0.1}, "levels_from_the_conduction_edge_eV": {"(+1/−1)": {"r²SCAN": 1.11, "HSE06": 0.93, "DD-PBE0": 0.61, "HISS": 0.69, "HSE06, relaxed": 0.9}}, "stablest_of_these_charges_at_the_conduction_edge,_before_any_hop": {"r²SCAN": "+1", "HSE06": "+1", "DD-PBE0": "+1", "HISS": "+1", "HSE06, relaxed": "+1"}, "those_methods_agree_on_it": true, "formation_energy_of_this_site's_bare_vacancy,_before_any_settling_elsewhere,_by_charge_eV": {"+2": {"r²SCAN": 2.61, "HSE06": 2.76, "DD-PBE0": 3.48, "HISS": 3.9, "HSE06, relaxed": 2.81}, "0": {"r²SCAN": 3.62, "HSE06": 3.36, "DD-PBE0": 3.41, "HISS": 3.85, "HSE06, relaxed": 3.34}}, "energy_of_filling_it_from_½F₂,_with_electrons_at_the_conduction_edge_eV": {"from charge 0 to +1": {"r²SCAN": -5.26, "HSE06": -4.79, "DD-PBE0": -4.51, "HISS": -4.92, "HSE06, relaxed": -4.74}, "from charge +2 to +1": {"r²SCAN": -4.25, "HSE06": -4.2, "DD-PBE0": -4.58, "HISS": -4.97, "HSE06, relaxed": -4.2}}, "if_it_parts_into_that_vacancy_and_a_distant_ion": {"added_ions_compared_in_this_cell": 2, "formation_energy_of_the_lowest_at_−1_eV": {"r²SCAN": -2.87, "HSE06": -2.86, "DD-PBE0": -3.23, "HISS": -3.59, "HSE06, relaxed": -2.89}, "its_sum_with_the_neutral_vacancy's_eV": {"r²SCAN": 0.75, "HSE06": 0.5, "DD-PBE0": 0.18, "HISS": 0.26, "HSE06, relaxed": 0.45}, "that_sum_over_the_searched_form_at_−1_eV": {"r²SCAN": 0.16, "HSE06": 0.07, "DD-PBE0": 0.07, "HISS": -0.05, "HSE06, relaxed": 0.05}, "level_(+1/−1)_with_that_sum,_from_the_conduction_edge_eV": {"r²SCAN": 1.19, "HSE06": 0.97, "DD-PBE0": 0.64, "HISS": 0.67, "HSE06, relaxed": 0.92}, "note": "The bare vacancy is shallow in r²SCAN, so the band may take its electrons."}, "notes": ["At charge −1, in r²SCAN, the highest filled level lies over the conduction edge or within 0.3 eV of it, so in a larger cell the band may take its electrons.", "In r²SCAN, HSE06, DD-PBE0, HISS and relaxed HSE06 it's a shallow donor here, unless the ion can leave its site behind, and this form at −1 is at most metastable."], "note_on_the_runs": "A run of rough relaxations has up to four, with the time of all and the steps of the longest.", "run_times": ["rough r²SCAN relaxations of a search, in our DFT code, 36 runs (168 atoms): 96 to 2,419 s each on 4 vCPUs (AMD EPYC, Intel Xeon).", "relaxations with a learned potential, and not DFT (168 atoms): 8 s on one shared H100.", "r²SCAN relaxation and single point, in our DFT code, 2 runs (168 atoms): 250 to 366 s each on 8 vCPUs (Intel Xeon).", "single points in HSE06, DD-PBE0, HISS, with the search for lower states, in our DFT code, 2 runs (168 atoms): 49 to 60 s each on one H100.", "HSE06 relaxation and single point, in our DFT code, 2 runs (168 atoms): 24 to 25 s each on one H100.", "r²SCAN force constants by finite differences, in our DFT code, 3 runs (168 atoms): 242 to 437 s each on 8 vCPUs (AMD EPYC, Intel Xeon).", "the molecule F₂ in each method, with its modes, in our DFT code (2 atoms): 148 s on 8 vCPUs (AMD EPYC).", "the molecule O₂ in each method, in our DFT code (2 atoms): 46 s on one H200.", "rough r²SCAN relaxations of a search, in our DFT code (168 atoms): 13 s on one H200.", "r²SCAN relaxation and single point, in our DFT code (168 atoms): 13 s on one H200.", "single points in HSE06, DD-PBE0, HISS, with the search for lower states, in our DFT code (168 atoms): 37 s on one H200.", "HSE06 relaxation and single point, in our DFT code (168 atoms): 23 s on one H200.", "single points in r²SCAN, HSE06, DD-PBE0, HISS, with the search for lower states, in our DFT code (168 atoms): 118 s on one H200.", "single points in HSE06, with the search for lower states, in our DFT code (168 atoms): 37 s on one H200."]}